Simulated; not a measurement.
{"formula": "C12H10FN3O", "space_group": "P2_1", "property": "refractive index and optical absorption", "method": {"name": "r²SCAN+rVV10 by independent particles, moved to HSE06's gap, without excitons, local fields, phonons or spin–orbit coupling", "program": "dft", "known_error": "In our tests on three crystals of molecules or rare-gas atoms the refractive index was 6 to 9% too high, partly because their relaxed cells are denser than the measured ones."}, "notes": ["Local fields, which are strong in a molecule or a molecular ion, would lower the index most along its bonds, and can halve the birefringence, though they hardly changed a carbonate's.", "The onsets rest on HSE06's gap, which is too narrow in such crystals, and leave out excitons, which lower a real edge and so take back much of that error, or reverse it. In our two tests, that gap lay 0.3 and 0.4 eV above the measured edge of absorption.", "Coordinates of k are in the reciprocal axes of the conventional cell.", "The remaining notes are on the crystal's structure and ground state.", "In a crystal of molecules, the gap in r²SCAN+rVV10 was typically 35 to 45% narrower than by G₀W₀ in our tests."], "structure": {"cell": {"a": 9.495, "b": 5.297, "c": 10.812, "beta": 109.32}, "sites": [["C", "2a", 0.0156, 0, 0.2619], ["C", "2a", 0.0211, 0.8023, 0.179], ["C", "2a", 0.0914, 0.2726, 0.941], ["C", "2a", 0.1047, 0.6658, 0.7765], ["C", "2a", 0.2112, 0.4401, 0.9776], ["C", "2a", 0.2191, 0.6374, 0.8961], ["C", "2a", 0.3266, 0.5474, 0.5697], ["C", "2a", 0.3417, 0.3431, 0.655], ["C", "2a", 0.4064, 0.9713, 0.2252], ["C", "2a", 0.4242, 0.1724, 0.3109], ["C", "2a", 0.4444, 0.7135, 0.5869], ["C", "2a", 0.4757, 0.3054, 0.7576], ["H", "2a", 0.0849, 0.12, 1.0056], ["H", "2a", 0.1017, 0.0259, 0.3557], ["H", "2a", 0.1133, 0.67, 0.209], ["H", "2a", 0.1233, 0.2057, 0.5579], ["H", "2a", 0.2221, 0.5747, 0.4907], ["H", "2a", 0.299, 0.4171, 0.071], ["H", "2a", 0.312, 0.7677, 0.9233], ["H", "2a", 0.3014, 0.9441, 0.147], ["H", "2a", 0.435, 0.8729, 0.522], ["H", "2a", 0.4863, 0.1466, 0.823], ["O", "2a", 0.0004, 0.4022, 0.4167], ["N", "2a", 0.1095, 0.865, 0.6888], ["N", "2a", 0.2212, 0.18, 0.6346], ["N", "2a", 0.2276, 0.0023, 0.7212], ["F", "2a", 0.3087, 0.334, 0.2937]], "relaxed_in": "r²SCAN+rVV10", "starting_structure": "a measured one from the Crystallography Open Database"}, "values": {"refractive_index_at_long_wavelengths": 1.91, "electronic_permittivity": 3.66, "refractive_index_at_589_nm": 2.07, "refractive_index_at_589_nm_by_polarisation": {"at 4° from c": 1.84, "nearly perpendicular to the bc plane": 2.15, "along b": 2.22}, "birefringence_at_long_wavelengths": 0.242, "birefringence_at_589_nm": 0.383, "abbe_number": 5.2, "onset_of_direct_absorption_at_1_per_μm_eV": 3.03, "onset_above_band_gap_eV": 0.11, "onset_of_direct_absorption_at_10_per_μm_eV": 3.03, "direct_absorption_at_589_nm_per_μm": 0, "efficiency_of_an_ideal_solar_cell_0.5_μm_thick_by_direct_absorption_percent": 2.3}, "ground_state": {"method": "r²SCAN+rVV10", "program": "dft", "energy_above_hull_meV_per_atom": 362, "magnetic_order": "none"}, "notes_on_the_results": {"notes": ["Every transition is moved up by 0.73 eV, which makes the least direct gap 3.03 eV, as in HSE06. The band gap in HSE06 is 2.92 eV, and without phonons nothing is absorbed between the two.", "The transition across r²SCAN+rVV10's least direct gap, at a point near k = (0.4, 0, −0.11), is weak: its Kane energy 2|p|²/m is 0.61 eV, as a mean over polarisations. The first transition at that point whose mean Kane energy is 1 eV or more lies 0.15 eV higher. But absorption is strong just above that gap, so the transition across the least direct gap doesn't describe the edge.", "Some polarisation reaches 1 per μm at 3.03 eV, but from 3.34 to 4.10 eV none does, and only at 4.17 eV do they all. The first polarisation lies along b and the last along b, 0° apart. In between, the strongest absorption falls back to 0.00 per μm, at 3.42 eV.", "Up to 10 eV, the mean ε₂, smoothed by 0.1 eV, has 5 peaks, of which the lowest in energy and the most prominent are 9.9 at 3.2 eV, 2.2 at 4.3 eV, 2.8 at 4.9 eV and 4.1 at 6.1 eV.", "The mean indices, the absorption, its onsets and the efficiency are from n and k averaged over the three principal polarisations, whose permittivities are the eigenvalues of the complex tensor. The electronic permittivity is the mean of those eigenvalues in the static limit, and so needn't be the mean index squared.", "Sunlight (AM1.5G) offers 2.3 mA/cm² above the band gap of 2.92 eV, of which a film 500 nm thick on a mirror, with no reflection at its front, absorbs 1.0 by direct transitions. With only the radiative loss of a perfect absorber with that gap, a film's efficiency would be 2.3%.", "At photon energies where a polarisation has a negative ε₁ and an ε₂ under 0.05, it reflects light and hardly absorbs it, so its k counts as zero in the absorption, the onsets and the efficiency. That holds for a uniform film, and for these smeared lines, which have no far tails. Lines with tails could absorb much of that light, and so could a film of very fine grains, unless all three ε₁ are negative. Counting that k would raise the efficiency from 2.3 to 3.3%."]}, "run_times": {"this_property": ["HSE06 single point with band energies (54 atoms, 30 k-points, bands at 8 k-points): 76 s on 32 vCPUs (Intel Xeon).", "r²SCAN+rVV10 single point with independent-particle optics (54 atoms, 36 k-points, 18-point k-mesh for the optics, 213 bands, k·p interpolation between the k-points): 30 s on 16 vCPUs (AMD EPYC).", "r²SCAN+rVV10 single point with independent-particle optics (54 atoms, 36 k-points, 1 k-point for the optics, 70 empty bands): 41 s on 16 vCPUs (AMD EPYC).", "Together these used 59 vCPU-minutes."]}}